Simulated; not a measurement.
{"subject": "Segregation of Si in place of Co to the coincidence interface of B20 CoSi(001) with Ti(0001)", "series": ["Guests in place of Co at the coincidence interface of B20 CoSi(001) with Ti(0001), in which the guest changes", "Si in place of Co at the interfaces of CoSi (B20), in which the other material or the faces that meet changes"], "method": "Plane-wave PAW r²SCAN, at a cutoff of 510 eV, with no spin–orbit coupling, zero-point energy or entropy. The periodic cell has 204 sites and one guest for every 1.15 nm² of the interface, 8.8 Å from its images. Its size is fixed, and its second interface, whose atoms are held, is 13.6 Å away across the CoSi. The learned potential PET-MAD proposed forms at the interface from 80 starts. r²SCAN relaxed 10 of those forms, mostly the likeliest to be lowest. The perfect crystal, in a cell of 128 sites, was searched likewise. A guest beside a vacancy wasn't tried, and a large one may lie lower there. Nor was it tried on the sites of the Ti or inside that, where it may lie lower. Relaxations ran to 0.015 eV/Å, looser than the program's default, on 3 k-points with a Gaussian smearing of 0.25 eV. Each energy is a single point on 22 k-points, at a smearing of 0.15 eV, with a search for lower electronic states, extrapolated to no smearing. In those the program solves a few k-points and interpolates to the rest, which isn't its default, and the search's trials take a coarser mesh. The other cells' meshes are about as dense. The other methods are such single points on r²SCAN's lowest structures, scaled to their own volume of CoSi: PBEsol (390 eV, lengths × 1.0007) and RPBE (390 eV, lengths × 1.0174). Neighbours are an element's atoms up to 1.25 times as far as its nearest. A Bader charge is left out where the program warned that the basins are ill-defined. A segregation energy is a form's energy less that of the guest's lowest form in the perfect crystal, so a negative one means that the interface binds it. The perfect crystal's lowest form was also relaxed in r²SCAN in a cell of 432 sites. That changes its lowest energy by -0.35 eV in r²SCAN, and the segregation energies count from there. PBEsol and RPBE take r²SCAN's change. Whether the guest would dissolve or precipitate isn't tested.", "known_errors": "In our tests on 6 cases at interfaces, twice the area moved the lowest segregation energy by 0.04 eV on average (8% of the mean size, and at most 0.11 eV), and the change in the work of separation by 0.07 eV on average (8% of the mean size, and at most 0.18 eV). Harder searches on other potentials found a form over 0.05 eV lower, in the bulk or at the interface, in none of 20 random cases, and on the faces in 4 of 20. None of those tests had a compound wire or SiO2. ", "lab_check": "Too few measurements could be compared to pass or fail our segregation energies at interfaces. Against the only one, a loosely measured enthalpy at Al's interface with Al₂O₃, r²SCAN bound the guest too weakly, by 57% of the measured size.", "clean_interface": {"method": "r²SCAN", "surface_cells_of_wire_and_partner": [6, 15], "angle_between_their_shortest_lattice_vectors_deg": 0.0, "wire_strain_percent": 0, "partner_principal_strains_percent": [3.4, -0.5], "wire_thickness_A": 13.6, "partner_thickness_A": 8.8, "wire_atoms_in_a_full_layer": 24, "wire_atoms_added_at_the_interface": 0, "wires_outer_layers": [{"atoms": 24, "spacing_from_the_partners_first_layer_A": 2.34}], "pairs_across_the_interface": {"Co-Ti": {"shortest_A": 2.24, "within_3.43_A": {"pairs_per_nm2": 28.6, "mean_A": 2.86}}, "Si-Ti": {"shortest_A": 2.48, "within_3.25_A": {"pairs_per_nm2": 24.3, "mean_A": 2.77}}}, "work_of_separation_J_m2": 3.89, "work_of_parting_one_layer_within_the_wire_J_m2": 3.43, "partner": "Every layer of it has distorted, by 0.4 to 0.59 Å.", "doubts": ["Some of these results are doubtful; see the notes after them."], "found_by": "learned potentials' searches over translations and the number of the wire's formula units, with the lowest forms relaxed in r²SCAN. The orientation and termination were chosen, and the interface was kept sharp.", "notes_on_the_results": {"doubts": ["It has an electronic state 0.20 eV a cell below the one in which it was relaxed."]}}, "doubts": ["Some of these results are doubtful; see the notes after them."], "in_the_perfect_crystal": [{"form": "in place of Co", "r²SCAN": {"site_without_the_guest": {"neighbours": "7 Si at a mean 2.35 Å and 6 Co at a mean 2.70 Å", "Voronoi_volume_A3": 10.5}, "guest_to_neighbours_A": {"Si": [2.43, 2.48, 2.48, 2.48, 2.55, 2.55, 2.55], "Co": [2.52, 2.52, 2.52, 2.6, 2.6, 2.6]}, "guest_Voronoi_volume_A3": 11.2, "largest_move_of_the_host_A": 0.18, "guest_Bader_charge_e": 0.26}}], "at_the_interface": [{"form": "in place of Co, 1.1 Å from the plane, towards the Ti", "such_places_per_nm2": 0.87, "note": "The guest or the wire has displaced an atom of the other material, so the interface is no longer sharp.", "r²SCAN": {"site_without_the_guest": {"neighbours": "6 Si at a mean 2.37 Å, 5 Co at a mean 2.66 Å and 1 Ti at a mean 2.77 Å", "Voronoi_volume_A3": 11.4}, "guest_off_that_site_A": 3.17, "guest_to_neighbours_A": {"Si": [2.44], "Ti": [2.62, 2.63, 2.64, 2.74, 2.8, 2.92, 2.95, 3.03, 3.12, 3.17]}, "guest_Voronoi_volume_A3": 16.0, "largest_move_of_the_host_A": 2.38, "segregation_energy_eV": -3.81}}, {"form": "in place of Co, 0.9 Å from the plane", "such_places_per_nm2": 0.87, "r²SCAN": {"site_without_the_guest": {"neighbours": "5 Si at a mean 2.39 Å, 2 Ti at a mean 2.49 Å and 3 Co at a mean 2.70 Å", "Voronoi_volume_A3": 11.7}, "guest_to_neighbours_A": {"Si": [2.39, 2.44, 2.48, 2.69, 2.85], "Co": [2.42, 2.43, 3.01], "Ti": [2.52, 2.6, 2.77, 3.08]}, "guest_Voronoi_volume_A3": 12.5, "largest_move_of_the_host_A": 0.24, "segregation_energy_eV": -1.83}}, {"form": "in place of Co, 0.8 Å from the plane", "such_places_per_nm2": 0.87, "r²SCAN": {"site_without_the_guest": {"neighbours": "6 Si at a mean 2.37 Å, 5 Co at a mean 2.66 Å and 1 Ti at a mean 2.77 Å", "Voronoi_volume_A3": 11.4}, "guest_off_that_site_A": 1.09, "guest_to_neighbours_A": {"Co": [2.18, 2.32], "Si": [2.38, 2.48, 2.58, 2.75, 2.95], "Ti": [2.39, 2.6, 2.86]}, "guest_Voronoi_volume_A3": 12.7, "largest_move_of_the_host_A": 0.43, "segregation_energy_eV": -1.75}}, {"form": "in place of Co, 0.4 Å from the plane", "such_places_per_nm2": 0.87, "r²SCAN": {"site_without_the_guest": {"neighbours": "5 Si at a mean 2.35 Å, 2 Ti at a mean 2.59 Å and 3 Co at a mean 2.71 Å", "Voronoi_volume_A3": 11.8}, "guest_off_that_site_A": 0.73, "guest_to_neighbours_A": {"Si": [2.32, 2.55, 2.63, 2.87], "Co": [2.4], "Ti": [2.44, 2.57, 2.63, 2.7]}, "guest_Voronoi_volume_A3": 13.4, "largest_move_of_the_host_A": 0.34, "segregation_energy_eV": -1.62}}, {"form": "in place of Co, 1.1 Å from the plane", "such_places_per_nm2": 0.87, "r²SCAN": {"site_without_the_guest": {"neighbours": "2 Ti at a mean 2.46 Å, 5 Si at a mean 2.33 Å and 3 Co at a mean 2.64 Å", "Voronoi_volume_A3": 11.2}, "guest_to_neighbours_A": {"Co": [2.36, 2.43, 2.6], "Si": [2.44, 2.48, 2.48, 2.52, 2.69], "Ti": [2.48, 2.59, 3.02]}, "guest_Voronoi_volume_A3": 12.2, "largest_move_of_the_host_A": 0.71, "guest_Bader_charge_e": -0.42, "segregation_energy_eV": -1.53}}, {"form": "in place of Co, 0.9 Å from the plane (the roomiest site)", "such_places_per_nm2": 0.87, "r²SCAN": {"site_without_the_guest": {"neighbours": "5 Si at a mean 2.38 Å, 4 Ti at a mean 2.77 Å and 3 Co at a mean 2.72 Å", "Voronoi_volume_A3": 11.9}, "guest_to_neighbours_A": {"Si": [2.37, 2.52, 2.56, 2.58, 2.78], "Co": [2.5, 2.53, 2.57], "Ti": [2.58, 2.62, 2.92, 3.02]}, "guest_Voronoi_volume_A3": 12.7, "largest_move_of_the_host_A": 0.23, "segregation_energy_eV": -1.5}}, {"form": "in place of Co, 0.9 Å from the plane", "such_places_per_nm2": 0.87, "r²SCAN": {"site_without_the_guest": {"neighbours": "5 Si at a mean 2.37 Å, 3 Ti at a mean 2.65 Å and 3 Co at a mean 2.69 Å", "Voronoi_volume_A3": 11.7}, "guest_to_neighbours_A": {"Si": [2.31, 2.47, 2.55, 2.58, 2.76], "Co": [2.45, 2.5, 2.6], "Ti": [2.52, 2.72, 2.73]}, "guest_Voronoi_volume_A3": 12.4, "largest_move_of_the_host_A": 0.23, "segregation_energy_eV": -1.49}}, {"form": "in place of Co, 3.2 Å from the plane (the tightest site)", "such_places_per_nm2": 0.87, "r²SCAN": {"site_without_the_guest": {"neighbours": "7 Si at a mean 2.34 Å and 6 Co at a mean 2.67 Å", "Voronoi_volume_A3": 10.3}, "guest_to_neighbours_A": {"Co": [2.37, 2.49, 2.49, 2.53, 2.69, 2.78], "Si": [2.43, 2.48, 2.48, 2.49, 2.52, 2.54, 2.57]}, "guest_Voronoi_volume_A3": 11.1, "largest_move_of_the_host_A": 0.29, "guest_Bader_charge_e": 0.23, "segregation_energy_eV": -0.42}}], "lowest_form": {"segregation_energy_eV": {"r²SCAN": -1.83, "PBEsol": -1.83, "RPBE": -1.67}, "agreement": "The methods agree on the sign. In r²SCAN, PBEsol and RPBE the interface binds the guest. They span 0.16 eV, or 9% of the largest."}, "cohesion": {"method": "The cell is parted between its two materials by 13 Å of vacuum, with a dipole correction, and relaxed. The change in the work of separation is the guest's energy on the faces less that in its lowest form at the interface (Rice and Wang's measure), so a positive one strengthens it and a negative one embrittles it. This is ideal brittle parting, with no plasticity, and it matters only as far as the guest gathers there. r²SCAN relaxed 3 of the potential's forms on the faces. The two materials stay joined at the cell's second interface.", "lab_check": "This sort missed its lab check, of the sign of a guest's effect on adhesion. With the guest in the lowest form that counted on either face, r²SCAN (in some cases r²SCAN+rVV10) had the right sign in 12 of 13 cases where it lowers a measured adhesion, and in 6 of 11 where it raises one (3 of 11 before we found values on oxides' faces unsound, and stopped counting them). With the guest kept on the wire's face those were 9 of 13 and 9 of 11. Most of the measurements are loose, and a bare face can be far more reactive than a real one.", "doubts": ["Some of these results are doubtful; see the notes after them."], "with_the_guest_on_the_face_of_the_wire": {"form": "in place of Co, in the outermost plane of the face of CoSi", "r²SCAN": {"site_without_the_guest": {"neighbours": "5 Si at a mean 2.31 Å and 3 Co at a mean 2.67 Å"}, "guest_to_neighbours_A": {"Si": [2.36, 2.43, 2.47, 2.59, 2.71], "Co": [2.5, 2.55, 2.75]}, "largest_move_of_the_host_A": 0.24, "guest_Bader_charge_e": -0.12, "change_in_work_function_eV": -0.07, "segregation_energy_eV": -2.14}, "change_in_work_of_separation_eV_per_guest": {"r²SCAN": -0.31, "PBEsol": -0.51, "RPBE": -0.45}, "at_this_coverage": {"r²SCAN": {"J_m2": -0.04, "percent_of_the_clean_work": -1.1}}, "agreement": "The methods agree on the sign. In r²SCAN, PBEsol and RPBE it lowers the work of this parting, which isn't the easiest. They span 0.20 eV, or 39% of the largest."}, "with_the_guest_on_the_face_of_the_other_material": {"form": "1.1 Å beyond the outermost plane of the face of Ti, with one Co site left empty on the other face", "r²SCAN": {"site_without_the_guest": {"neighbours": "5 Si at a mean 2.31 Å and 3 Co at a mean 2.67 Å"}, "guest_to_neighbours_A": {"Ti": [2.45, 2.52, 2.55, 2.95, 3.0]}, "largest_move_of_the_host_A": 0.47, "change_in_work_function_eV": 0.2, "segregation_energy_eV": -2.85}, "change_in_work_of_separation_eV_per_guest": {"r²SCAN": -1.02, "PBEsol": -1.11, "RPBE": -1.04}, "at_this_coverage": {"r²SCAN": {"J_m2": -0.14, "percent_of_the_clean_work": -3.6}}, "agreement": "The methods agree on the sign. In r²SCAN, PBEsol and RPBE it lowers the work of separation of the interface. They span 0.09 eV, or 8% of the largest."}, "notes_on_the_results": {"doubts": ["In r²SCAN, PBEsol and RPBE, on the faces, the cell without the guest is magnetic, and the guest can change its moments.", "The clean CoSi parts more easily within itself, so this isn't where the joint would break, and its own atoms may also gain by staying on the other face."]}}, "structure": {"about": "The lowest form at the interface, relaxed in r²SCAN, in Å, from the guest outwards. The interface is normal to z.", "cell": [[8.764, 0.0, 0.0], [-4.382, 13.147, 0.0], [-0.557, 0.852, 22.426]], "atoms": "Si 0.00 0.00 0.00; Si -0.96 -2.19 0.04; Co 1.28 -1.88 -0.83; Co -0.81 -0.88 -2.11; Si 2.30 0.40 -0.71; Si -2.30 0.33 -0.87; Ti 1.13 1.67 1.52; Ti -0.38 -1.09 2.32; Si 0.04 1.28 -2.37; Ti -1.94 1.14 1.61; Si -0.85 2.72 -0.04; Co 1.32 2.53 -0.95; Ti 2.33 -0.90 1.79; Si 1.39 -0.98 -3.04; Co -3.05 -1.93 -1.01; Ti -3.22 -1.39 1.62; Si 0.05 -3.19 -2.32; Co -2.12 1.25 -3.14; Co 2.26 1.25 -3.13; Co -3.05 2.54 -0.91; Si 3.58 -1.97 -0.11; Co -0.85 3.47 -2.24; Ti 1.02 -3.72 1.74; Co 0.02 -4.24 -0.22; Co 3.52 -0.94 -2.21; Co -4.33 0.34 -0.01; Si -2.98 -0.97 -3.10; Co 0.07 0.33 -4.43; Ti -0.49 2.06 3.94; Ti 1.25 -0.03 4.35; Ti -2.22 -0.11 4.07; Si 2.24 -4.05 -0.84; Ti -0.42 4.18 2.17; Si -2.17 -4.07 -1.08; Ti -2.06 -4.00 1.58; Co 0.12 4.79 -0.08; Si 1.40 3.41 -3.13; Si -0.78 -1.80 -4.49; Co -2.09 -3.11 -3.22; Co 2.25 -3.12 -3.18; Si -4.37 1.21 -2.26; Ti 2.39 4.17 1.65; Ti -0.55 -3.23 3.96; Ti -3.23 3.65 1.67; Ti 2.23 2.54 3.97; Si -0.82 2.58 -4.51; Ti 2.17 -2.67 3.98; Si -2.17 4.78 -0.76; Si 2.21 4.81 -0.96; Ti -4.74 1.39 2.19; Si -2.99 3.40 -3.09; Ti 3.94 -0.56 4.05; Ti 3.92 -3.63 2.07; Si -2.17 0.39 -5.29; Si 2.22 0.38 -5.29; Co 1.35 -1.85 -5.34; Si -5.21 2.61 -0.06; Si 4.39 -3.18 -2.36; Ti -3.14 2.53 4.35; Co -0.84 -5.37 -2.39; Ti -3.17 -2.70 4.31; Si 3.58 -1.79 -4.48; Co 0.08 -4.04 -4.49; Si 0.00 5.59 -2.39; Co 1.34 2.53 -5.36; Co 4.53 -4.11 -0.15; Co -4.31 0.35 -4.42; Ti -0.64 -1.27 6.10; Si 3.58 2.57 -4.49; Si -1.01 -6.24 -0.17; Si 1.39 -5.37 -3.17; Co -3.04 -1.85 -5.35; Co 1.35 -6.25 -1.04; Co 0.07 4.70 -4.50; Co -4.37 4.86 -0.10; Co -5.21 3.45 -2.27; Co -3.04 2.53 -5.36; Ti -0.47 -6.31 2.25; Co -0.85 -0.94 -6.61; Ti -1.50 1.39 6.43; Si 0.02 1.21 -6.67; Co 3.53 -5.29 -2.37; Ti 1.17 1.89 6.42; Co -2.12 5.63 -3.22; Ti 1.25 5.21 4.24; Ti -2.20 5.13 4.02; Co 2.27 5.63 -3.25; Ti 1.06 6.62 1.60; Ti -2.33 6.30 1.58; Ti 1.24 -5.33 4.25; Si -2.16 -4.00 -5.35; Si 2.22 -4.00 -5.34; Ti -2.28 -5.34 3.99; Ti 2.83 -1.26 6.43; Si 3.60 -6.16 -0.26; Ti -0.57 3.99 6.11; Ti 1.08 -3.42 6.44; Ti -3.30 -0.76 6.55; Ti 3.79 1.38 6.21; Si 0.04 -3.19 -6.69; Si -4.35 5.59 -2.36; Si -2.17 4.76 -5.36; Si 2.21 4.76 -5.37; Co 4.45 -4.04 -4.50; Co -0.85 3.44 -6.67; Co 3.54 -0.94 -6.62; Ti -1.56 -3.84 6.40; Si 1.41 -0.98 -7.47; Si -0.79 -6.21 -4.58; Ti -4.81 4.69 3.94; Co -4.30 4.70 -4.49; Co -2.12 1.26 -7.53; Ti 3.84 -5.83 3.82; Co 2.27 1.27 -7.53; Ti 2.84 4.08 6.34; Si -4.36 1.21 -6.68; Si -2.99 -0.99 -7.48; Ti 3.77 -3.91 6.08; Ti 1.02 -0.22 8.09; Co 1.35 -6.25 -5.42; Si 1.40 3.40 -7.54; Co -2.12 -3.15 -7.55; Si 3.58 -6.20 -4.57; Co 2.27 -3.14 -7.56; Co 5.69 -6.24 -1.15; Si 5.77 -5.37 -3.24; Ti -3.28 4.48 6.50; Co -0.85 -5.33 -6.70; Si 4.41 -3.19 -6.71; Si 0.02 5.58 -6.76; Co 0.08 0.34 -8.77; Si -3.00 3.40 -7.54; Ti -1.66 -0.06 8.80; Si -0.79 -1.82 -8.81; Ti -0.33 2.48 8.78; Co -5.22 3.44 -6.67; Ti -0.40 -2.60 8.78; Ti -3.30 2.33 8.33; Co 3.53 -5.33 -6.70; Ti -1.52 6.60 6.33; Si -0.80 2.57 -8.91; Si 1.41 -5.39 -7.56; Ti -3.33 -2.92 8.31; Ti 2.64 -2.89 8.66; Ti 3.56 0.08 8.87; Ti 2.77 2.90 8.75; Co -2.12 5.63 -7.63; Co 0.09 -4.06 -8.84; Ti 1.08 5.20 8.16; Co 2.27 5.62 -7.62; Si 3.59 -1.83 -8.87; Si -4.35 5.57 -6.76; Co -4.30 0.33 -8.80; Si -2.18 0.38 -9.63; Si 2.23 0.36 -9.65; Co 1.36 -1.83 -9.67; Ti 1.14 -5.57 8.16; Si 3.59 2.56 -8.94; Co 0.09 4.70 -8.90; Co 5.72 -6.25 -5.43; Co 1.38 2.52 -9.75; Ti -4.96 6.67 6.02; Ti -1.66 5.05 8.79; Co -3.04 -1.90 -9.69; Ti -1.59 -5.15 8.82; Ti 5.55 -6.00 6.38; Co -3.05 2.49 -9.80; Si 0.63 -0.09 10.54; Co 4.46 -4.06 -8.86; Si -2.17 -4.00 -9.71; Si 2.24 -3.99 -9.74; Co 1.65 1.95 10.55; Co 1.67 -2.11 10.56; Si -0.79 -6.21 -8.96; Co -0.86 -0.92 -10.86; Si 5.78 -5.39 -7.57; Ti 4.02 -5.47 8.60; Co -4.30 4.70 -8.91; Co -2.58 -2.17 10.49; Co -2.58 2.07 10.52; Si 0.04 1.17 -11.02; Si -2.17 4.77 -9.79; Si 2.23 4.76 -9.79; Si -3.49 -0.08 10.68; Si 0.79 4.20 10.48; Ti -4.88 5.46 8.63; Si 0.80 -4.38 10.43; Si 0.05 -3.13 -11.02; Si 3.58 -6.21 -9.00; Co 3.56 -0.92 -10.97; Co -0.86 3.42 -11.06; Co 1.35 -6.22 -9.84; Si -3.57 4.18 10.45; Si 3.90 -2.26 11.14; Co -0.84 -5.26 -11.06; Si -4.88 2.03 11.14; Co 1.70 6.43 10.40; Si 5.23 -4.38 10.51; Co -2.68 6.53 10.40; Co -5.23 3.42 -11.13; Si -0.51 6.42 11.10; Co 3.55 -5.27 -11.16; Co 5.73 -6.25 -9.83; Si -4.90 6.48 11.13"}, "notes_on_the_results": {"doubts": ["r²SCAN gives CoSi moments here that are probably that functional's error, and which have moved its values at such interfaces by up to about 30%. So the other methods are the better guide.", "A form at the interface that relaxed about 2.0 eV lower isn't counted, since in it the materials mixed.", "In r²SCAN, at the interface, the final single point has forces of up to 0.27 eV/Å, so the form may lie somewhat lower.", "In r²SCAN, at the interface, the cell without the guest is magnetic, which may be an artefact."]}, "run_times": ["relaxations with the learned potential PET-MAD, which propose the guest's sites, 3 runs (128 to 204 atoms): 69 to 778 s each on 16 vCPUs (AMD EPYC).", "r²SCAN relaxation, 3 runs (128 atoms): 76 to 137 s each on 8 vCPUs (AMD EPYC).", "r²SCAN single point, with a search for lower electronic states, in the DFT code, 14 runs (128 to 204 atoms): 32 to 570 s each on one H200.", "PBEsol stresses of the perfect crystal, for its lattice, in the DFT code (8 atoms): 11 s on 16 vCPUs (AMD EPYC).", "PBEsol single point, with a search for lower electronic states, in the DFT code, 2 runs (128 atoms): 222 to 246 s each on 16 vCPUs (AMD EPYC).", "RPBE stresses of the perfect crystal, for its lattice, in the DFT code (8 atoms): 11 s on 16 vCPUs (AMD EPYC).", "RPBE single point, with a search for lower electronic states, in the DFT code, 2 runs (128 atoms): 196 to 271 s each on 16 vCPUs (AMD EPYC).", "r²SCAN relaxation, 12 runs (204 atoms): 367 to 729 s each on 16 vCPUs (AMD EPYC, Intel Xeon).", "r²SCAN single point, with a search for lower electronic states, in the DFT code, in which at least one calculation stopped for want of memory (204 atoms): 12,739 s on 16 vCPUs (Intel Xeon).", "r²SCAN relaxation, 6 runs (204 atoms): 13 to 47 s each on one H200.", "PBEsol single point, with a search for lower electronic states, in the DFT code, 4 runs (204 atoms): 26 to 52 s each on one H200.", "RPBE single point, with a search for lower electronic states, in the DFT code, 4 runs (204 atoms): 34 to 57 s each on one H200.", "r²SCAN relaxation, 3 runs (204 to 432 atoms): 21 to 54 s each on one H100.", "r²SCAN single point, with a search for lower electronic states, in the DFT code, 4 runs (128 to 432 atoms): 41 to 198 s each on one H100.", "PBEsol single point, with a search for lower electronic states, in the DFT code (204 atoms): 58 s on one H100.", "RPBE single point, with a search for lower electronic states, in the DFT code (204 atoms): 60 s on one H100."]}